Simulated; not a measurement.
{"formula": "CrSi", "space_group": "P2_13", "property": "relaxed structure and ground state", "method": {"name": "B3LYP", "program": "dft", "in_general": "The crystal is relaxed with density functional theory in a plane-wave PAW code, using B3LYP, a hybrid functional that was fitted to molecules, with a fifth of exact exchange, with spin. DFT starts from a learned potential's guess (PET-MAD or PET-OMat) where that lies near the starting structure, and from the starting structure too where the guess goes far. A few collinear magnetic orders are tried wherever a moment survives, and the relaxation keeps the starting symmetry unless such an order lowers it. All this is at 0 K, for perfectly ordered crystals, without zero-point energy, spin–orbit coupling, a Hubbard U or long-range dispersion forces. Here r²SCAN relaxes each crystal first and searches its magnetic orders. B3LYP then relaxes it again on a coarser k-mesh, and its energy is corrected to the usual mesh by the change that r²SCAN shows between the two. In HSE06, where we tested it, that leaves an error of about 2 meV per atom in an insulator, and up to 20 in a metal. Where both functionals give a crystal no moments and a gap of over 0.15 eV, and r²SCAN shows that the coarser mesh displaces its structure, that is corrected in the same way."}, "notes": ["B3LYP began from r²SCAN's result, and ran on a coarser k-mesh. Its energy is corrected to the usual mesh by the change that r²SCAN shows between the two, which in a metal leaves it uncertain by 5 to 20 meV per atom."], "caution": "Some of these results are doubtful; see the notes after them.", "structure": {"cell": {"a": 4.703}, "sites": [["Cr", "4a", 0.1132, 0.1132, 0.1132], ["Si", "4a", 0.4046, 0.4046, 0.4046]], "relaxed_in": "B3LYP", "starting_structure": "a measured one from the Crystallography Open Database", "before_relaxation": {"space_group": "P2_13", "cell": {"a": 4.62}, "sites": [["Cr", "4a", 0.114, 0.114, 0.114], ["Si", "4a", 0.404, 0.404, 0.404]]}}, "values": {"volume_Å3_per_atom": 13.0, "density_g_per_cm3": 5.11, "formation_energy_eV_per_atom": 0.17, "band_gap_eV": 0.0, "magnetic_order": "ferrimagnetic", "net_spin_moment_μB_per_formula_unit": 0.51, "largest_atomic_spin_moment_μB": 2.9}, "measured": ["Measured at an unlisted temperature: a = 4.620 Å (Arkiv foer Kemi, Mineralogi och Geologi, A 11, 1, 1934; COD 1010034). Cells that old were often given in kX units, and so may be 0.2% too short. The relaxed volume is 5.5% larger. In the measured cell, the relaxed fractional coordinates put every atom within 0.01 Å of its measured place."], "notes_on_the_results": {"notes": ["Relaxed CrSi: space group P2_13, 8 atoms in the primitive cell, 13.00 Å³ per atom, 5.11 g/cm³", "Neighbours: Cr has 7 Si (1 at 2.37, 3 at 2.47 and 3 at 2.63 Å) and 6 Cr at 2.88 Å. Si has 7 Cr (1 at 2.37, 3 at 2.47 and 3 at 2.63 Å). The shortest Si–Si distance is 2.91 Å.", "Formation energy: 0.170 eV per atom, from antiferromagnetic bcc Cr (space group Im-3m) and Si (space group Fd-3m).", "Magnetism: undecided, since the lowest states are too close to rank with confidence. One has opposed spins and no net moment, and the results here are for another, which is ferrimagnetic, with a net moment of 0.51 μB per formula unit (μ₀M = 0.229 T). That doubt is from r²SCAN's search. Spins are opposed in half of the Cr–Cr pairs at 2.88 Å. The moments within atomic spheres, whose radii are about 0.4 of each atom's shortest bond and so grow with it, are Cr 1.76 and −2.90; Si −0.08 and −0.10 μB. r²SCAN searched the magnetic orders from 15 collinear starts, and its best with opposed spins was then relaxed in B3LYP, as were parallel spins. In B3LYP it lies 27 meV per Cr below them, give or take 40 on these k-meshes, which is too little to rank them. In r²SCAN itself, the best order with opposed spins lies 21 meV per Cr below parallel spins.", "The d or f electrons can settle in several states. Started with a U on them, they end 23 meV per atom lower than from the usual start, before B3LYP moves any atom, and that state is given. The U itself isn't in the result. In a magnetic alloy or element, B3LYP has several states of the d orbitals, and one of lower symmetry may lie below this one. In our tests in HSE06 one did in four of eight such metals, by 0.04 to 0.21 eV per atom. Opposed spins can themselves lower the symmetry and reach such a state, so the difference between the two orders may be off by as much.", "This state strains the crystal by up to 1.3% and shifts atoms by up to 0.08 Å, which is averaged out in the structure above.", "r²SCAN had relaxed the crystal to 12.33 Å³ per atom.", "Band gap (B3LYP): none, so it is a metal."], "on_the_method": {"caveats": ["The U itself isn't in the result. In a magnetic alloy or element, B3LYP has several states of the d orbitals, and one of lower symmetry may lie below this one. In our tests in HSE06 one did in four of eight such metals, by 0.04 to 0.21 eV per atom. Opposed spins can themselves lower the symmetry and reach such a state, so the difference between the two orders may be off by as much."]}}, "run_times": {"this_calculation": ["r²SCAN single point, 23 runs: from 4 s (8 atoms, 128 k-points, spin-polarised) to 39 s (16 atoms, 216 k-points, spin-polarised, light settings) on 4 vCPUs, summing to 7.7 min.", "r²SCAN single point, 3 runs (spin-polarised): from 9 s (8 atoms, 864 k-points) to 21 s (8 atoms, 1,024 k-points) on 16 vCPUs, summing to 49 s.", "r²SCAN single point, 2 runs (16 atoms, 512 k-points, spin-polarised): 4 s each on one H100 GPU.", "r²SCAN relaxation, 4 runs (spin-polarised): from 21 s to 83 s (both of those: 8 atoms, 432 k-points, 6 steps) on 4 vCPUs, summing to 3.6 min.", "r²SCAN relaxation (16 atoms, 196 k-points, spin-polarised, 7 steps): 5 s on one H100 GPU.", "r²SCAN relaxation, 3 runs (spin-polarised): from 34 s (8 atoms, 432 k-points, 7 steps) to 1.8 min (16 atoms, 196 k-points, 7 steps) on 16 vCPUs, summing to 3.0 min.", "B3LYP single point, 6 runs (8 atoms, 128 k-points, spin-polarised): 42 s to 5.9 min each on 16 vCPUs (AMD EPYC), summing to 14 min.", "B3LYP relaxation, 2 runs (8 atoms, 128 k-points, spin-polarised, 5 steps): 1.9 to 7.3 min each on 16 vCPUs (AMD EPYC).", "Together these used 8.0 vCPU-hours and 13 s of an H100."]}}